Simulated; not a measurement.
{"step": "SiH3SiHSiH3* → SiH3SiH* + SiH3*", "face": "Mo₅Si₃(110)", "about": "Part of a network of reactions for the thermal atomic layer deposition of Mo5Si3 on itself. The slab was cut from the crystal at rev-vdW-DF2's lattice (a = 9.661, c = 4.905 Å), and is 6.8 Å thick, with its lowest 39% of atoms held and Si outermost. In rev-vdW-DF2 it had the lowest surface energy of 18 endings of 3 low-index faces that aren't polar, each in its smallest cell, at chemical potentials midway between those of the film's equilibria with its two neighbouring solids. In rev-vdW-DF2's tests of this slab with Cl, CO and an adatom, a finer k-mesh than the energies' moved an energy of adsorption by up to 0.01 eV (0.7%), a wider cell (where the site was the same) by 0.010 eV (0.5%), and more held layers by 0.11 eV (5.8%), where the percentages are of those energies' mean size.", "method": "Plane-wave PAW DFT in our DFT code. rev-vdW-DF2 made the structures and vibrations, from starts that learned potentials proposed, and r²SCAN+rVV10, optB88-vdW and RPBE are single points on those structures. optB88-vdW is close kin to rev-vdW-DF2, so their agreement shows little, and RPBE has no dispersion, so it binds large fragments too weakly. A star marks what is adsorbed. Each fragment is alone in its cell on a clean face, where a film that grows is crowded and rough. Energies are electronic, with no zero-point energy unless they say so. The slab is Mo30Si24, with its lowest 21 atoms held, in a cell of 1.01 nm² by 25 Å, with a dipole correction. Its k-mesh is 2×2 shifted for structures and 3×3 for energies, which are extrapolated from a Gaussian smearing of 0.2 eV. Each energy had a search for lower electronic states. rev-vdW-DF2's also tested for a magnet, and the other methods have spin only where it found one. Wavenumbers are with the slab held still, so by the reduced mass the stretch of a bond to one of its atoms is too low, by up to about half where that atom is much the lighter. Reactants and products are each at their lowest found, and apart, from runs that aren't among those timed here. Atoms count as bonded within 1.22 times the sum of their covalent radii plus 0.1 Å, and hollows of different stacking aren't told apart.", "search": "The learned potential PET-MAD began 18 scans and 40 guesses with the bonds half made, and refined the lowest, which it also tried at 24 other places. Another learned potential climbed from 32 copies of the lowest tops. DFT tried 2 of the lowest paths, and a lower one may exist. Moves between sites and conformers are taken to be faster than the step. One calculator jumped between all these structures, which is the likely cause of any warning on its trajectory's energy.", "known_errors": ["Against 15 barriers of small molecules on Ru, Rh, Ir and NiAl, derived from measurements (three are those of functionals that match molecular beams, one of them RPBE), the mean absolute error was 0.41 eV (46% of the mean size) in rev-vdW-DF2, 0.50 (55%) in r²SCAN+rVV10, 0.35 (39%) in optB88-vdW and 0.16 (18%) in RPBE. On average rev-vdW-DF2 put the 7 from the gas 0.56 eV (77%) too low, the 5 splittings on the surface 0.29 eV (31%) too low and the 3 recombinations 0.28 eV (22%) too high. In rev-vdW-DF2, 29 differences between them of over 0.2 eV (0.87 on average) were 58% off, and 86% had the right sign. So rev-vdW-DF2 missed our pass mark (0.2 eV and 25%, with differences under 50% off and 85% right in sign). RPBE met it. Trends between faces are barely tested. No measured case had a halogen, a precursor or a large ligand, or was on Mo or a silicide.", "A random 162 steps were searched again on PET-MAD alone, about three times as hard and from another seed. In rev-vdW-DF2 its top was over 0.1 eV lower (about 14% of a typical barrier) in 24, and that much higher in 11. Only 10 of the lower ones were converged saddles that lead to the products, and those were at most 0.5 eV lower.", "As a test of the program alone, VASP made r²SCAN+rVV10 single points on the same structures for 1099 steps of smaller fragments without spin. Its barriers differed from our DFT code's by a mean 0.004 eV (0.6% of their mean size), and by at most 0.03."], "outcome": "The top is a saddle that was converged on DFT's forces, with a negative curvature along its mode. DFT relaxations from its two sides gave the structures before and after it. Those could stop at 0.05 eV/Å, so either may be a shelf and no true minimum. The Si–Si distance is already 3.12 Å in the minimum before this saddle, which is past what counts as a bond. DFT also followed that first stretch, and its top lies 0.17 eV lower in rev-vdW-DF2, though that is no converged saddle.", "top_above_the_reactants_eV": {"rev-vdW-DF2": 0.35, "r²SCAN+rVV10": 0.38, "optB88-vdW": 0.37, "RPBE": 0.42, "range": "0.07 eV, 18% of their mean size (0.03 eV without RPBE)"}, "reaction_energy_eV": {"rev-vdW-DF2": -0.99, "r²SCAN+rVV10": -1.16, "optB88-vdW": -0.97, "RPBE": -0.86, "range": "0.30 eV, 30% of their mean size (0.19 eV without RPBE)", "signs": "agree"}, "rates": {"about": "By transition-state theory, at kT/h over the highest in free energy of the top and the two sides, with no tunnelling, diffusion or count of equivalent paths. Where two fragments meet, a constant is per site, and is to be multiplied by both coverages. The adsorbate's atoms vibrate harmonically on a rigid slab, with imaginary modes and those under 50 cm⁻¹ raised to that, which understates the entropy of what is loosely bound.", "°C": [200, 300, 400], "forward": {"rev-vdW-DF2_zero_point_change_to_the_top_eV": 0.02, "rev-vdW-DF2_prefactor_over_the_top_at_300_°C_per_s": "4.2e+12", "log10_rate_constant_per_s": {"rev-vdW-DF2": [8.6, 9.3, 9.8], "r²SCAN+rVV10": [8.3, 9.1, 9.6], "optB88-vdW": [8.4, 9.1, 9.7], "RPBE": [7.8, 8.7, 9.3], "range": [0.8, 0.6, 0.5], "range_without_RPBE": [0.3, 0.2, 0.2]}}, "backward": {"rev-vdW-DF2_zero_point_change_to_the_top_eV": -0.02, "rev-vdW-DF2_prefactor_over_the_top_at_300_°C_per_s": "3.7e+13", "log10_rate_constant_per_s": {"rev-vdW-DF2": [-0.5, 2.0, 3.7], "r²SCAN+rVV10": [-2.7, 0.2, 2.2], "optB88-vdW": [-0.6, 1.9, 3.7], "RPBE": [0.0, 2.4, 4.1], "range": [2.7, 2.2, 1.9], "range_without_RPBE": [2.2, 1.8, 1.5]}}}, "in_rev-vdW-DF2": {"apart": {"SiH3SiHSiH3*": "Si to 2 Mo and 1 Si (×2); H to 1 Mo (×3)", "SiH3*": "Si to 2 Mo; H to 1 Mo", "SiH3SiH*": "Si to 1 Mo and 2 Si; Si to 2 Mo; H to 1 Mo"}, "along_the_path": {"before": {"eV_against_the_top_on_the_structures_mesh": -0.17, "parting_Si5–Si7_Å": 3.12, "bonded": "Si to 2 Mo and 1 Si (×2); H to 1 Mo (×3)"}, "top": {"eV_against_the_top_on_the_structures_mesh": 0.0, "parting_Si5–Si7_Å": 3.86, "bonded": "Si to 2 Mo; H to 1 Mo (×3); Si to 2 Mo and 1 Si"}, "after": {"eV_against_the_top_on_the_structures_mesh": -0.46, "parting_Si5–Si7_Å": 4.84, "bonded": "Si to 2 Mo and 1 Si (×2); H to 1 Mo (×3)"}}, "at_the_top": {"bonds_to_the_slab_Å": {"Si5–Mo(s)": [2.34, 2.57], "H6–Mo(s)": [1.83], "Si7–Si(s)": [2.36], "Si7–Mo(s)": [2.47, 2.55], "H9–Mo(s)": [1.81], "H10–Mo(s)": [1.85]}, "own_bonds_Å": {"Si1–H2": 1.49, "Si1–H3": 1.49, "Si1–H4": 1.49, "Si1–Si5": 2.35, "Si5–H6": 1.64, "Si7–H8": 1.49, "Si7–H9": 1.69, "Si7–H10": 1.64}, "bader_charge_e": -0.36, "bader_charges_e": {"Si1": 2.07, "Si5": 0.34, "Si7": 1.37}, "work_function_eV": {"clean": 4.92, "with_it": 4.19}, "d_band_centre_of_the_bonded_atoms_when_clean_eV": -0.32, "largest_move_of_a_slab_atom_Å": 0.17, "wavenumbers_cm-1": "48i 58 83 86 141 185 209 232 245 310 452 489 500 507 509 588 622 822 904 907 1079 1356 1426 1453 1457 1535 2132 2147 2160 2174", "structure_Å": "Si1 0.00 0.00 3.44; H2 -1.42 0.00 3.88; H3 0.70 1.23 3.92; H4 0.68 -1.22 3.96; Si5 0.10 -0.04 1.09; H6 -0.95 -1.29 0.97; Si7 -2.97 2.29 0.86; H8 -2.75 1.98 2.31; H9 -4.66 2.36 0.87; H10 -2.76 3.91 0.92; Mo(s) 0.95 0.75 -0.94; Mo(s) -0.97 -1.34 -0.86; Si(s) -1.73 1.32 -0.90; Mo(s) -2.66 4.09 -0.92; Mo(s) -4.67 2.06 -0.92"}}, "run_times": ["a search for a fragment's poses with the learned potential PET-MAD (64 atoms): 433 s on 16 vCPUs (AMD EPYC).", "a search for a step's saddles with the learned potential PET-MAD (64 atoms): 957 s on 16 vCPUs (AMD EPYC).", "rev-vdW-DF2 search for a saddle and its ends in our DFT code, with the learned potential PET-MAD choosing the steps, 3 runs (64 atoms): 328 to 983 s each on 16 vCPUs (AMD EPYC).", "rev-vdW-DF2 relaxation of a slab in our DFT code (54 atoms): 20 s on 16 vCPUs (AMD EPYC).", "rev-vdW-DF2 single point on a slab in our DFT code, with a search for lower electronic states, 3 runs (54 to 64 atoms): 17 to 174 s each on 16 vCPUs (AMD EPYC, Intel Xeon).", "r²SCAN+rVV10 single point on a slab in our DFT code, with a search for lower electronic states, 2 runs (54 to 64 atoms): 51 to 182 s each on 16 vCPUs (AMD EPYC, Intel Xeon).", "optB88-vdW single point on a slab in our DFT code, with a search for lower electronic states, 2 runs (54 to 64 atoms): 39 to 41 s each on 16 vCPUs (AMD EPYC, Intel Xeon).", "RPBE single point on a slab in our DFT code, with a search for lower electronic states, 2 runs (54 to 64 atoms): 41 to 52 s each on 16 vCPUs (AMD EPYC, Intel Xeon).", "searches for saddles and their ends with a learned potential, and not DFT (64 atoms): 25 s on one shared H100.", "rev-vdW-DF2 force constants of an adsorbate by finite differences in our DFT code, 2 runs (64 atoms): 268 to 768 s each on 16 vCPUs (AMD EPYC, Intel Xeon)."]}